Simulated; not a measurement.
{"formula": "SnTe", "space_group": "R3m", "property": "spontaneous polarisation and its reversal", "method": {"name": "r²SCAN+rVV10, with a search for a non-polar structure from which the Berry phase could be followed, at 0 K", "program": "The DFT code, with our own scripts for that search", "known_error": "In our tests on eight crystals a second program repeated the reference's energy within about 4 meV per atom, but those references all had sound paths to their crystals, and lay less than 200 meV per atom above them."}, "notes": ["The reference was relaxed with its symmetry held, and is given with its own axes, origin and order of sites.", "The values leave out spin–orbit coupling.", "The remaining notes are on the crystal's structure and ground state.", "The ground state's two gaps alone don't show whether spin–orbit coupling has inverted the bands.", "With spin–orbit coupling a gap in r²SCAN+rVV10 is usually too narrow, unless the bands are inverted, so it needn't be nearer the real one than the gap without."], "caution": "The crystal's structure or ground state is in some doubt; see the notes after the results.", "structure": {"cell": {"a": 4.469, "c": 11.078}, "sites": [["Sn", "3a", 0, 0, 0], ["Te", "3a", 0, 0, 0.4852]], "relaxed_in": "r²SCAN+rVV10", "starting_structure": "a calculated one from the Open Quantum Materials Database"}, "values": {"spontaneous_polarisation_μC_per_cm2": null, "switching_barrier_upper_bound_meV_per_atom": null, "polar_well_depth_upper_bound_meV_per_atom": 1.0, "ideal_switching_field_upper_bound_MV_per_cm": null, "reference_energy_above_the_crystal_meV_per_atom": 1.0, "reference_structure": {"space_group": "Fm-3m", "cell": {"a": 6.329}, "sites": [["Sn", "4a", 0, 0, 0], ["Te", "4b", 0.5, 0.5, 0.5]]}}, "ground_state": {"method": "r²SCAN+rVV10", "program": "dft", "energy_above_hull_meV_per_atom": 0, "magnetic_order": "none"}, "notes_on_the_results": {"notes": ["No polarisation or barrier is given. The reference is a non-polar structure halfway to the reversed crystal, but it has no gap, or one under 0.15 eV, in r²SCAN+rVV10 (whose gaps are usually too narrow). Each atom is taken straight to a nearby place of its kind in the reversed copy, so routes on which a group turns far, and most on which layers slide, aren't tried.", "The remaining notes are on the crystal's structure and ground state.", "In r²SCAN+rVV10, a gap as narrow as this crystal's is often half the real one, or less."]}, "run_times": {"this_property": ["r²SCAN+rVV10 relaxation (2 atoms, 7×7×7 k-mesh, 5 steps): 10 s on 4 vCPUs (AMD EPYC).", "r²SCAN+rVV10 single point (2 atoms, 9×9×9 k-mesh): 5 s on 4 vCPUs (AMD EPYC).", "r²SCAN+rVV10 single point with band energies, 3 runs (2 atoms, 7×7×7 k-mesh): from 6 s (bands at 11 k-points) to 8 s (bands at 377 k-points) on 4 vCPUs (AMD EPYC), summing to 21 s.", "Together these used 2.4 vCPU-minutes."]}}